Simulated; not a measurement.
{"series": "A molecule breaks one of a surface atom's bonds (the etchant: HX; the proton's relay: none; the surface: Si₀.₅Ge₀.₅(100)-(2×1), with one X on each dimer atom; the site: atom 50, (*Si)₂GeX₂; the bond: to *Si (a back bond); the atom's end groups: X₂; the atom's bonds to the solid: 2; the earlier steps: 1 × X₂)", "what_changes": "the halogen X", "about": "These values are gathered from the members' own records, and the series may have further members that aren't given here. A pair of members is compared in the methods that have both. The methods disagree on it if two put it in opposite orders, each by more than any stated margin, and it's otherwise too close to tell if one is within that margin. Signs are counted likewise. A percentage is null where the mean size is within the margin. Agreement between methods doesn't show that they're right.", "quantities": [{"quantity": "the barrier from the lowest earlier minimum on the surface to the saddle, in eV", "methods_and_checks": ["Plane-wave PAW DFT on slabs in the DFT code, with no zero-point terms. A learned potential proposed the structures, r²SCAN+rVV10 converged them, and any other method is a single point on those. Where 17 saddles from the same search were set against experiments, mostly for small molecules on silicon and metals, r²SCAN+rVV10's energy from the gas was off by 0.38 eV on average (70% of their mean size), and too low in 16. Against seven measured activation energies of eliminations from silanes, halodisilanes and germanes in the gas, r²SCAN+rVV10 with zero-point terms was off by 0.18 eV on average (8%), and missed our mark on the changes between like reactions (0.28 eV off, or about 100% of their mean size). On those molecules ωB97M-V (7%) and CCSD(T) (5%) met our marks. The highest step of one atom's removal didn't predict the measured activation energies of eight whole etches of Si and SiO₂, and missed our mark. Three of those, all by halogens or their atoms, had a stage for which no path to a stable product was found, and the other five were off by 0.8 eV on average (about 80%). RPBE has no dispersion term, so can put a state that dispersion binds, as it does a large adsorbed molecule, far too high. The methods' agreement is therefore also counted without it. A value “on a cluster” is a hybrid's on the slab, corrected to the named method on a cluster that is cut from it, and so isn't independent of that hybrid's."], "members": [{"member": "F", "note": "Its own record lists a doubt.", "r²SCAN+rVV10": 1.9, "CCSD(T) on a cluster": 2.33, "HSE06-D3(BJ)": 2.05, "rev-vdW-DF2": 1.86, "RPBE": 1.79, "ωB97M-V": 2.22}, {"member": "Cl", "note": "Its own record lists a doubt. Its layer is crowded, and the value includes that strain or its relief.", "r²SCAN+rVV10": 1.46, "CCSD(T) on a cluster": 1.8, "HSE06-D3(BJ)": 1.52, "rev-vdW-DF2": 1.29, "RPBE": 1.51, "ωB97M-V on a cluster": 1.63}], "agreement": {"margin": 0.03, "all methods but CCSD(T) on a cluster and RPBE and ωB97M-V on a cluster": {"on_each_member's_sign": {"agree": 2, "disagree": 0}, "on_each_pair's_order": {"agree": 1, "disagree": 0}}, "all methods": {"on_each_member's_sign": {"agree": 2, "disagree": 0}, "on_each_pair's_order": {"agree": 1, "disagree": 0}}, "HSE06-D3(BJ) against r²SCAN+rVV10": {"on_each_member's_sign": {"agree": 2, "disagree": 0}, "on_each_pair's_order": {"agree": 1, "disagree": 0}, "mean_difference": 0.105, "mean_absolute_difference_as_percent_of_the_mean_size": 6.2, "mean_absolute_difference_in_changes_between_members_as_percent_of_their_mean_size": 20.5}, "rev-vdW-DF2 against r²SCAN+rVV10": {"on_each_member's_sign": {"agree": 2, "disagree": 0}, "on_each_pair's_order": {"agree": 1, "disagree": 0}, "mean_difference": -0.105, "mean_absolute_difference_as_percent_of_the_mean_size": 6.2, "mean_absolute_difference_in_changes_between_members_as_percent_of_their_mean_size": 29.5}, "CCSD(T) on a cluster against r²SCAN+rVV10": {"on_each_member's_sign": {"agree": 2, "disagree": 0}, "on_each_pair's_order": {"agree": 1, "disagree": 0}, "mean_difference": 0.385, "mean_absolute_difference_as_percent_of_the_mean_size": 22.9, "mean_absolute_difference_in_changes_between_members_as_percent_of_their_mean_size": 20.5}, "RPBE against r²SCAN+rVV10": {"on_each_member's_sign": {"agree": 2, "disagree": 0}, "on_each_pair's_order": {"agree": 1, "disagree": 0}, "mean_difference": -0.03, "mean_absolute_difference_as_percent_of_the_mean_size": 4.8, "mean_absolute_difference_in_changes_between_members_as_percent_of_their_mean_size": 36.4}}}, {"quantity": "the largest rise on the whole way from the reactants to the products, any desorption included, in eV", "methods_and_checks": ["Plane-wave PAW DFT on slabs in the DFT code, with no zero-point terms. A learned potential proposed the structures, r²SCAN+rVV10 converged them, and any other method is a single point on those. Where 17 saddles from the same search were set against experiments, mostly for small molecules on silicon and metals, r²SCAN+rVV10's energy from the gas was off by 0.38 eV on average (70% of their mean size), and too low in 16. Against seven measured activation energies of eliminations from silanes, halodisilanes and germanes in the gas, r²SCAN+rVV10 with zero-point terms was off by 0.18 eV on average (8%), and missed our mark on the changes between like reactions (0.28 eV off, or about 100% of their mean size). On those molecules ωB97M-V (7%) and CCSD(T) (5%) met our marks. The highest step of one atom's removal didn't predict the measured activation energies of eight whole etches of Si and SiO₂, and missed our mark. Three of those, all by halogens or their atoms, had a stage for which no path to a stable product was found, and the other five were off by 0.8 eV on average (about 80%). RPBE has no dispersion term, so can put a state that dispersion binds, as it does a large adsorbed molecule, far too high. The methods' agreement is therefore also counted without it. A value “on a cluster” is a hybrid's on the slab, corrected to the named method on a cluster that is cut from it, and so isn't independent of that hybrid's."], "members": [{"member": "F", "note": "Its own record lists a doubt.", "r²SCAN+rVV10": 1.9, "CCSD(T) on a cluster": 2.33, "HSE06-D3(BJ)": 2.05, "rev-vdW-DF2": 1.86, "RPBE": 1.79, "ωB97M-V": 2.22}, {"member": "Cl", "note": "Its own record lists a doubt. Its layer is crowded, and the value includes that strain or its relief.", "r²SCAN+rVV10": 1.46, "CCSD(T) on a cluster": 1.8, "HSE06-D3(BJ)": 1.52, "rev-vdW-DF2": 1.29, "RPBE": 1.58, "ωB97M-V on a cluster": 1.63}], "agreement": {"margin": 0.03, "all methods but CCSD(T) on a cluster and RPBE and ωB97M-V on a cluster": {"on_each_member's_sign": {"agree": 2, "disagree": 0}, "on_each_pair's_order": {"agree": 1, "disagree": 0}}, "all methods": {"on_each_member's_sign": {"agree": 2, "disagree": 0}, "on_each_pair's_order": {"agree": 1, "disagree": 0}}, "HSE06-D3(BJ) against r²SCAN+rVV10": {"on_each_member's_sign": {"agree": 2, "disagree": 0}, "on_each_pair's_order": {"agree": 1, "disagree": 0}, "mean_difference": 0.105, "mean_absolute_difference_as_percent_of_the_mean_size": 6.2, "mean_absolute_difference_in_changes_between_members_as_percent_of_their_mean_size": 20.5}, "rev-vdW-DF2 against r²SCAN+rVV10": {"on_each_member's_sign": {"agree": 2, "disagree": 0}, "on_each_pair's_order": {"agree": 1, "disagree": 0}, "mean_difference": -0.105, "mean_absolute_difference_as_percent_of_the_mean_size": 6.2, "mean_absolute_difference_in_changes_between_members_as_percent_of_their_mean_size": 29.5}, "CCSD(T) on a cluster against r²SCAN+rVV10": {"on_each_member's_sign": {"agree": 2, "disagree": 0}, "on_each_pair's_order": {"agree": 1, "disagree": 0}, "mean_difference": 0.385, "mean_absolute_difference_as_percent_of_the_mean_size": 22.9, "mean_absolute_difference_in_changes_between_members_as_percent_of_their_mean_size": 20.5}, "RPBE against r²SCAN+rVV10": {"on_each_member's_sign": {"agree": 2, "disagree": 0}, "on_each_pair's_order": {"agree": 1, "disagree": 0}, "mean_difference": 0.005, "mean_absolute_difference_as_percent_of_the_mean_size": 6.8, "mean_absolute_difference_in_changes_between_members_as_percent_of_their_mean_size": 52.3}}}, {"quantity": "the saddle's energy from the gas, in eV", "methods_and_checks": ["Plane-wave PAW DFT on slabs in the DFT code, with no zero-point terms. A learned potential proposed the structures, r²SCAN+rVV10 converged them, and any other method is a single point on those. Where 17 saddles from the same search were set against experiments, mostly for small molecules on silicon and metals, r²SCAN+rVV10's energy from the gas was off by 0.38 eV on average (70% of their mean size), and too low in 16. Against seven measured activation energies of eliminations from silanes, halodisilanes and germanes in the gas, r²SCAN+rVV10 with zero-point terms was off by 0.18 eV on average (8%), and missed our mark on the changes between like reactions (0.28 eV off, or about 100% of their mean size). On those molecules ωB97M-V (7%) and CCSD(T) (5%) met our marks. The highest step of one atom's removal didn't predict the measured activation energies of eight whole etches of Si and SiO₂, and missed our mark. Three of those, all by halogens or their atoms, had a stage for which no path to a stable product was found, and the other five were off by 0.8 eV on average (about 80%). RPBE has no dispersion term, so can put a state that dispersion binds, as it does a large adsorbed molecule, far too high. The methods' agreement is therefore also counted without it. A value “on a cluster” is a hybrid's on the slab, corrected to the named method on a cluster that is cut from it, and so isn't independent of that hybrid's."], "members": [{"member": "F", "note": "Its own record lists a doubt.", "r²SCAN+rVV10": 1.35, "CCSD(T) on a cluster": 1.82, "HSE06-D3(BJ)": 1.63, "rev-vdW-DF2": 1.41, "RPBE": 1.76, "ωB97M-V": 1.68}, {"member": "Cl", "note": "Its own record lists a doubt. Its layer is crowded, and the value includes that strain or its relief.", "r²SCAN+rVV10": 1.27, "CCSD(T) on a cluster": 1.62, "HSE06-D3(BJ)": 1.33, "rev-vdW-DF2": 1.12, "RPBE": 1.58, "ωB97M-V on a cluster": 1.46}], "agreement": {"margin": 0.03, "all methods but CCSD(T) on a cluster and RPBE and ωB97M-V on a cluster": {"on_each_member's_sign": {"agree": 2, "disagree": 0}, "on_each_pair's_order": {"agree": 1, "disagree": 0}}, "all methods": {"on_each_member's_sign": {"agree": 2, "disagree": 0}, "on_each_pair's_order": {"agree": 1, "disagree": 0}}, "HSE06-D3(BJ) against r²SCAN+rVV10": {"on_each_member's_sign": {"agree": 2, "disagree": 0}, "on_each_pair's_order": {"agree": 1, "disagree": 0}, "mean_difference": 0.17, "mean_absolute_difference_as_percent_of_the_mean_size": 13.0, "mean_absolute_difference_in_changes_between_members_as_percent_of_their_mean_size": 275.0}, "rev-vdW-DF2 against r²SCAN+rVV10": {"on_each_member's_sign": {"agree": 2, "disagree": 0}, "on_each_pair's_order": {"agree": 1, "disagree": 0}, "mean_difference": -0.045, "mean_absolute_difference_as_percent_of_the_mean_size": 8.0, "mean_absolute_difference_in_changes_between_members_as_percent_of_their_mean_size": 262.5}, "CCSD(T) on a cluster against r²SCAN+rVV10": {"on_each_member's_sign": {"agree": 2, "disagree": 0}, "on_each_pair's_order": {"agree": 1, "disagree": 0}, "mean_difference": 0.41, "mean_absolute_difference_as_percent_of_the_mean_size": 31.3, "mean_absolute_difference_in_changes_between_members_as_percent_of_their_mean_size": 150.0}, "RPBE against r²SCAN+rVV10": {"on_each_member's_sign": {"agree": 2, "disagree": 0}, "on_each_pair's_order": {"agree": 1, "disagree": 0}, "mean_difference": 0.36, "mean_absolute_difference_as_percent_of_the_mean_size": 27.5, "mean_absolute_difference_in_changes_between_members_as_percent_of_their_mean_size": 125.0}}}, {"quantity": "the adsorption energy, in eV", "methods_and_checks": ["Plane-wave PAW DFT on slabs in the DFT code, with no zero-point terms. A learned potential proposed the structures, r²SCAN+rVV10 converged them, and any other method is a single point on those. Where 17 saddles from the same search were set against experiments, mostly for small molecules on silicon and metals, r²SCAN+rVV10's energy from the gas was off by 0.38 eV on average (70% of their mean size), and too low in 16. Against seven measured activation energies of eliminations from silanes, halodisilanes and germanes in the gas, r²SCAN+rVV10 with zero-point terms was off by 0.18 eV on average (8%), and missed our mark on the changes between like reactions (0.28 eV off, or about 100% of their mean size). On those molecules ωB97M-V (7%) and CCSD(T) (5%) met our marks. The highest step of one atom's removal didn't predict the measured activation energies of eight whole etches of Si and SiO₂, and missed our mark. Three of those, all by halogens or their atoms, had a stage for which no path to a stable product was found, and the other five were off by 0.8 eV on average (about 80%). RPBE has no dispersion term, so can put a state that dispersion binds, as it does a large adsorbed molecule, far too high. The methods' agreement is therefore also counted without it. A value “on a cluster” is a hybrid's on the slab, corrected to the named method on a cluster that is cut from it, and so isn't independent of that hybrid's."], "members": [{"member": "F", "note": "Its own record lists a doubt.", "r²SCAN+rVV10": -0.55, "CCSD(T) on a cluster": -0.5, "HSE06-D3(BJ)": -0.42, "rev-vdW-DF2": -0.45, "RPBE": -0.03, "ωB97M-V": -0.54}, {"member": "Cl", "note": "Its own record lists a doubt. Its layer is crowded, and the value includes that strain or its relief.", "r²SCAN+rVV10": -0.19, "CCSD(T) on a cluster": -0.18, "HSE06-D3(BJ)": -0.2, "rev-vdW-DF2": -0.17, "RPBE": 0.07, "ωB97M-V on a cluster": -0.18}], "agreement": {"margin": 0.03, "all methods but CCSD(T) on a cluster and RPBE and ωB97M-V on a cluster": {"on_each_member's_sign": {"agree": 2, "disagree": 0}, "on_each_pair's_order": {"agree": 1, "disagree": 0}}, "all methods": {"on_each_member's_sign": {"agree": 0, "disagree": 1, "too_close_to_tell": 1}, "on_each_pair's_order": {"agree": 1, "disagree": 0}}, "HSE06-D3(BJ) against r²SCAN+rVV10": {"on_each_member's_sign": {"agree": 2, "disagree": 0}, "on_each_pair's_order": {"agree": 1, "disagree": 0}, "mean_difference": 0.06, "mean_absolute_difference_as_percent_of_the_mean_size": 18.9, "mean_absolute_difference_in_changes_between_members_as_percent_of_their_mean_size": 38.9}, "rev-vdW-DF2 against r²SCAN+rVV10": {"on_each_member's_sign": {"agree": 2, "disagree": 0}, "on_each_pair's_order": {"agree": 1, "disagree": 0}, "mean_difference": 0.06, "mean_absolute_difference_as_percent_of_the_mean_size": 16.2, "mean_absolute_difference_in_changes_between_members_as_percent_of_their_mean_size": 22.2}, "CCSD(T) on a cluster against r²SCAN+rVV10": {"on_each_member's_sign": {"agree": 2, "disagree": 0}, "on_each_pair's_order": {"agree": 1, "disagree": 0}, "mean_difference": 0.03, "mean_absolute_difference_as_percent_of_the_mean_size": 8.1, "mean_absolute_difference_in_changes_between_members_as_percent_of_their_mean_size": 11.1}, "RPBE against r²SCAN+rVV10": {"on_each_member's_sign": {"agree": 0, "disagree": 1, "too_close_to_tell": 1}, "on_each_pair's_order": {"agree": 1, "disagree": 0}, "mean_difference": 0.39, "mean_absolute_difference_as_percent_of_the_mean_size": 105.4, "mean_absolute_difference_in_changes_between_members_as_percent_of_their_mean_size": 72.2}}}, {"quantity": "the reaction energy, in eV", "methods_and_checks": ["Plane-wave PAW DFT on slabs in the DFT code, with no zero-point terms. A learned potential proposed the structures, r²SCAN+rVV10 converged them, and any other method is a single point on those. Where 17 saddles from the same search were set against experiments, mostly for small molecules on silicon and metals, r²SCAN+rVV10's energy from the gas was off by 0.38 eV on average (70% of their mean size), and too low in 16. Against seven measured activation energies of eliminations from silanes, halodisilanes and germanes in the gas, r²SCAN+rVV10 with zero-point terms was off by 0.18 eV on average (8%), and missed our mark on the changes between like reactions (0.28 eV off, or about 100% of their mean size). On those molecules ωB97M-V (7%) and CCSD(T) (5%) met our marks. The highest step of one atom's removal didn't predict the measured activation energies of eight whole etches of Si and SiO₂, and missed our mark. Three of those, all by halogens or their atoms, had a stage for which no path to a stable product was found, and the other five were off by 0.8 eV on average (about 80%). RPBE has no dispersion term, so can put a state that dispersion binds, as it does a large adsorbed molecule, far too high. The methods' agreement is therefore also counted without it. A value “on a cluster” is a hybrid's on the slab, corrected to the named method on a cluster that is cut from it, and so isn't independent of that hybrid's."], "members": [{"member": "F", "note": "Its own record lists a doubt.", "r²SCAN+rVV10": -0.32, "CCSD(T) on a cluster": -0.24, "HSE06-D3(BJ)": -0.08, "rev-vdW-DF2": -0.18, "RPBE": 0.15, "ωB97M-V": -0.31}, {"member": "Cl", "note": "Its own record lists a doubt. Its layer is crowded, and the value includes that strain or its relief.", "r²SCAN+rVV10": -0.85, "CCSD(T) on a cluster": -0.79, "HSE06-D3(BJ)": -0.77, "rev-vdW-DF2": -0.68, "RPBE": -0.12, "ωB97M-V on a cluster": -0.88}], "agreement": {"margin": 0.03, "all methods but CCSD(T) on a cluster and RPBE and ωB97M-V on a cluster": {"on_each_member's_sign": {"agree": 2, "disagree": 0}, "on_each_pair's_order": {"agree": 1, "disagree": 0}}, "all methods": {"on_each_member's_sign": {"agree": 1, "disagree": 1}, "on_each_pair's_order": {"agree": 1, "disagree": 0}}, "HSE06-D3(BJ) against r²SCAN+rVV10": {"on_each_member's_sign": {"agree": 2, "disagree": 0}, "on_each_pair's_order": {"agree": 1, "disagree": 0}, "mean_difference": 0.16, "mean_absolute_difference_as_percent_of_the_mean_size": 27.4, "mean_absolute_difference_in_changes_between_members_as_percent_of_their_mean_size": 30.2}, "rev-vdW-DF2 against r²SCAN+rVV10": {"on_each_member's_sign": {"agree": 2, "disagree": 0}, "on_each_pair's_order": {"agree": 1, "disagree": 0}, "mean_difference": 0.155, "mean_absolute_difference_as_percent_of_the_mean_size": 26.5, "mean_absolute_difference_in_changes_between_members_as_percent_of_their_mean_size": 5.7}, "CCSD(T) on a cluster against r²SCAN+rVV10": {"on_each_member's_sign": {"agree": 2, "disagree": 0}, "on_each_pair's_order": {"agree": 1, "disagree": 0}, "mean_difference": 0.07, "mean_absolute_difference_as_percent_of_the_mean_size": 12.0, "mean_absolute_difference_in_changes_between_members_as_percent_of_their_mean_size": 3.8}, "RPBE against r²SCAN+rVV10": {"on_each_member's_sign": {"agree": 1, "disagree": 1}, "on_each_pair's_order": {"agree": 1, "disagree": 0}, "mean_difference": 0.6, "mean_absolute_difference_as_percent_of_the_mean_size": 102.6, "mean_absolute_difference_in_changes_between_members_as_percent_of_their_mean_size": 49.1}}}]}